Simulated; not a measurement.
{"formula": "Bi4MgO8", "space_group": "P-1", "property": "surface energy and band edges", "of": {"face": "(0 1 0)", "termination": "half a plane of Bi, with O at 0.80 Å beneath it as cut"}, "method": {"name": "r²SCAN on a slab, with HSE06 for the band edges that are marked so", "program": "dft", "known_error": "In our tests on ten faces, ionisation energies were on average 0.4 eV off in HSE06 and 0.8 in r²SCAN, and up to 1.1 and 1.7 too low (MgO), and seven faces' affinities 0.3 and 0.4 eV off on average, and up to 0.9 and 1.2; the surface energy is untested."}, "notes": ["The band edges are the crystal's own, and leave out the face's states in the gap.", "The cut leaves half of one plane on each side, and a face that ends in a whole plane can have very different values.", "The cut breaks 16.0 Bi–O (2.13 to 2.39 Å) bonds per nm², for the two new faces together.", "The slab is bare and stoichiometric. A learned potential (PET-OMat) chose its cut and starting positions, from which r²SCAN relaxed it, with its middle held. A reconstruction may have been missed."], "caution": "Some of these results are doubtful; see the notes after them.", "structure": {"cell": {"a": 6.262, "b": 6.27, "c": 6.454, "alpha": 110.5, "beta": 111.82, "gamma": 104.56}, "sites": [["Bi", "1a", 0, 0, 0], ["Bi", "1f", 0.5, 0, 0.5], ["Bi", "2i", 0.2978, 0.4944, 0.7212], ["Mg", "1c", 0, 0.5, 0], ["O", "2i", 0.0048, 0.6644, 0.7684], ["O", "2i", 0.0466, 0.8475, 0.2528], ["O", "2i", 0.3984, 0.6381, 0.1327], ["O", "2i", 0.4153, 0.1889, 0.2351]], "relaxed_in": "r²SCAN", "starting_structure": "a calculated one from the Materials Project", "slab": {"atoms": 78, "thickness_A": 15.8, "surface_cell": {"a": 7.13, "b": 10.53, "gamma": 91.9}}}, "values": {"surface_energy_J_per_m2": 0.59, "ionisation_energy_eV": 4.94, "electron_affinity_eV": 3.84, "ionisation_energy_hse06_eV": 5.3, "electron_affinity_hse06_eV": 3.59, "gap_at_face_eV": 0.69, "filled_surface_states_above_valence_top_eV": 0.11, "empty_surface_states_below_conduction_bottom_eV": 0.3, "tensile_surface_stress_averaged_over_directions_N_per_m": 1.0, "outer_atoms_move_out_from_slab_middle_A": {"Bi": {"least": -0.25, "greatest": -0.1}}}, "ground_state": {"method": "r²SCAN", "program": "dft", "energy_above_hull_meV_per_atom": 89, "magnetic_order": "none"}, "notes_on_the_results": {"notes": ["The surface energy isn't converged with thickness: a thinner slab gives 0.66 J/m².", "The gap at the face isn't converged with thickness: a thinner slab's is at most 0.00 eV.", "HSE06 was run on a mesh that is coarse for a slab with no gap, so its band edges are less sure.", "The surface stress isn't converged with thickness: a thinner slab gives 1.6 N/m.", "The values leave out spin–orbit coupling, which takes the crystal's gap from 1.09 to 1.09 eV, and can move both band edges.", "Another cut of this face, which the learned potential puts about as low or lower, wasn't calculated to the end or failed a check.", "The remaining notes are on the crystal's structure and ground state.", "Learned potentials relaxed some other structures of this formula and put them higher, and DFT didn't calculate them, so one may still be lower.", "At its size, the gap in r²SCAN is typically 20 to 40% too narrow, by our tests, and can be under half the real one."]}, "run_times": {"this_property": ["The learned potential PET-OMat, first guess at the structure, which DFT may not use (13 atoms): 12 s on 4 vCPUs (AMD EPYC).", "The learned potential PET-OMat, screening and relaxations of candidate slabs, 3 runs (at most 128 atoms): from 75 s (1 face) to 11 min (18 faces) on 16 vCPUs, summing to 14 min.", "r²SCAN relaxation in a fixed cell (26 atoms, 9 k-points, cell with vacuum, 7 steps): 42 s on 4 vCPUs (AMD EPYC).", "r²SCAN single point, 3 runs: from 9 s (13 atoms, 80 k-points) to 33 s (26 atoms, 16 k-points, cell with vacuum) on 4 vCPUs, summing to 57 s.", "r²SCAN relaxation in a fixed cell, 5 runs (cell with vacuum): from 33 s (52 atoms, 6 k-points, 9 steps) to 5.4 min (78 atoms, 24 k-points, 15 steps) on 16 vCPUs, summing to 8.7 min.", "r²SCAN relaxation in a fixed cell (52 atoms, 6 k-points, cell with vacuum, 10 steps): 3.9 min on 4 vCPUs (Intel Xeon Platinum 8488C).", "r²SCAN single point, 10 runs: from 15 s (52 atoms, 6 k-points, cell with vacuum) to 5.9 min (78 atoms, 45 k-points, cell with vacuum) on 16 vCPUs, summing to 13 min.", "r²SCAN single point, 2 runs (cell with vacuum): 23 s (26 atoms, 4 k-points) and 33 s (52 atoms, 2 k-points) on 4 vCPUs (Intel Xeon).", "r²SCAN single point (26 atoms, 624 k-points): 5 s on one H100 GPU.", "r²SCAN single point with band energies, 3 runs (cell with vacuum): from 40 s (39 atoms, 16 k-points, bands at 20 k-points) to 4.2 min (78 atoms, 48 k-points, bands at 17 k-points) on 16 vCPUs (Intel Xeon), summing to 6.9 min.", "r²SCAN single point with band energies, 2 runs (13 atoms, bands at 1 k-point): 14 s (48 k-points) and 25 s (100 k-points) on 4 vCPUs (Intel Xeon).", "HSE06 single point with band energies (13 atoms, 100 k-points, bands at 3 k-points): 40 s on 16 vCPUs (Intel Xeon).", "HSE06 single point, 3 runs (cell with vacuum): from 31 s (26 atoms, 4 k-points) to 3.4 min (52 atoms, 6 k-points) on 16 vCPUs (Intel Xeon), summing to 4.7 min.", "Together these used 13 vCPU-hours and 5 s of an H100.", "These runs were for 4 cuts of its faces together."]}}